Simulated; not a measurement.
{"formula": "Eu2PBr", "space_group": "R-3m", "property": "band gap", "method": {"name": "HSE06, without phonons or spin–orbit coupling", "program": "our DFT code", "known_error": "In our tests on three rock-salt chalcogenides of divalent europium, HSE06's gap was 1 to 1.5 eV narrower than the measured one, and we have no test on its other compounds."}, "notes": ["The least direct gap is taken within one spin.", "With divalent europium this gap depends on the code: VASP's is usually about 0.3 eV narrower than our DFT code's.", "HSE06 with spin–orbit coupling isn't set up here for magnets.", "Coordinates of k are in the reciprocal axes of the conventional cell.", "The remaining notes are on the crystal's structure and ground state.", "r²SCAN can make the volume of a compound of divalent Eu 5% too small."], "caution": "The crystal's structure or ground state is in some doubt; see the notes after the results.", "values": {"band_gap_eV": 0.57, "gap_type": "indirect", "valence_top_at": "Γ", "conduction_bottom_at": "zone-boundary point k = (0, 0.5, 1)", "least_direct_gap_eV": 0.77, "least_direct_gap_at": "zone-boundary point k = (0, 0.5, 1)", "band_gap_with_spin_orbit_eV": null}, "structure": {"cell": {"a": 4.286, "c": 21.364}, "sites": [["Eu", "6c", 0, 0, 0.2614], ["P", "3a", 0, 0, 0], ["Br", "3b", 0, 0, 0.5]], "relaxed_in": "r²SCAN+rVV10", "starting_structure": "a measured one from the Crystallography Open Database"}, "ground_state": {"method": "r²SCAN+rVV10", "program": "our DFT code", "energy_above_hull_meV_per_atom": 0, "band_gap_eV": 0.0, "magnetic_order": "ferromagnetic"}, "notes_on_the_results": {"notes": ["Both edges belong to the majority spin.", "The structure was relaxed as a metal's, since r²SCAN+rVV10 leaves it no gap.", "The remaining notes are on the crystal's structure and ground state.", "Its volume ends 7% smaller than in the measured structure from which it began, which is beyond the usual error.", "r²SCAN puts europium's filled 4f states too high, which often closes a gap, and then makes its magnetic order unreliable. In that functional the crystal's electrons nearly fill whole bands, so the real one may well be a semiconductor.", "r²SCAN+rVV10 can choose the wrong magnetic order in a metal."]}, "run_times": {"this_property": ["Our DFT code, HSE06 single point with band energies, 2 runs (4 atoms, 196 k-points, bands at 5 k-points, spin-polarised): 27 s each on 16 vCPUs (AMD EPYC).", "Our DFT code, PBEsol+U single point (4 atoms, 25 k-points, spin-polarised): 6 s on 4 vCPUs (AMD EPYC).", "Our DFT code, HSE06 single point (4 atoms, 196 k-points, spin-polarised): 55 s on 16 vCPUs (AMD EPYC).", "Together these used 29 vCPU-minutes."]}}